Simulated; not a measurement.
{"formula": "Sr2AuO3", "space_group": "Immm", "property": "lattice thermal conductivity", "of": {"temperature_K": 300}, "method": {"name": "harmonic phonons by finite displacements in r²SCAN", "program": "Our DFT code for the forces and phonopy 4.13 for the interpolation, with our own scripts for the force constants and sums", "known_error": "In our tests of r²SCAN, 11 of 136 crystals with a measured structure had an imaginary mode, and in 7 crystals whose lowest mode was at 20i to 73i cm⁻¹, VASP's lay within 9 cm⁻¹ of it."}, "notes": ["The electrons are smeared by 0.15 eV, which weakens any anomaly that comes from the Fermi surface.", "In a metal an imaginary mode can depend on the functional: in our test on a compound without moments, one of about 70i cm⁻¹ in r²SCAN was a real 75 in PBEsol.", "The k-points can move a metal's low modes far: in our tests a denser mesh raised one by half in one metal, and made a large imaginary one real in another.", "Wavevectors q are in the reciprocal axes of the conventional cell.", "The values leave out spin–orbit coupling."], "caution": "Some of these results are doubtful; see the notes after them.", "values": {"conductivity_W_per_m_K": null}, "structure": {"cell": {"a": 3.494, "b": 4.316, "c": 12.733}, "sites": [["Sr", "4i", 0, 0, 0.3532], ["Au", "2a", 0, 0, 0], ["O", "2d", 0.5, 0, 0.5], ["O", "4i", 0, 0, 0.163]], "relaxed_in": "r²SCAN", "starting_structure": "a calculated one from the Alexandria database"}, "ground_state": {"method": "r²SCAN", "program": "our DFT code", "energy_above_hull_meV_per_atom": 81, "magnetic_order": "none"}, "notes_on_the_results": {"notes": ["No conductivity was calculated, since the Boltzmann equation needs every phonon to be real.", "The imaginary modes weren't calculated again with more k-points, although too few can make one where the bands are steep.", "There are imaginary modes at 2 of the 5 wavevectors that were calculated. The lowest calculated mode is 437i cm⁻¹ at q = (1/2, 1/2, 0). It has 100% of its kinetic energy on O, and moves the atoms mostly along b. O moves furthest. So the crystal, as calculated, would distort at 0 K."]}, "run_times": {"this_property": ["Our DFT code, r²SCAN single point (6 atoms, 960 k-points): 15 s on 4 vCPUs (Intel Xeon).", "Our DFT code, r²SCAN single point, 32 runs: from 13 s (6 atoms, 960 k-points) to 32 s (12 atoms, 480 k-points) on 16 vCPUs, summing to 13 min.", "phonopy, phonon spectrum and thermal properties from given force constants (6 atoms): 2 s on 4 vCPUs (Intel Xeon).", "phonopy, phonon density of states from given force constants (6 atoms): 2 s on 4 vCPUs (Intel Xeon).", "Together these used 3.5 vCPU-hours."]}}